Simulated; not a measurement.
{"formula": "K2LiMnP2", "space_group": "Ibam", "property": "plasma frequency and Fermi velocity", "method": {"name": "r²SCAN", "program": "The DFT code and BoltzTraP2 26.3.1", "known_error": "In our tests on 28 metals, its plasma frequencies missed the measured ones by 13% in the median and were mostly too high, most of all in the magnets Fe and FeSn, at 1.7 and 2.6 times the measured."}, "notes": ["BoltzTraP2 interpolated the bands from 2293 irreducible k-points. The sums over the Fermi surface are at 300 K, without spin–orbit coupling. The plasma frequency is Drude's, unscreened. All electrons are taken to have one mean free path λ, which isn't calculated. Correlations that make electrons heavier are left out.", "These are the figures of the magnetic order that is given, and can change much with that order.", "The remaining notes are on the crystal's structure and ground state.", "r²SCAN can give a metal moments that are too large, or that the real one lacks, and can choose the wrong order."], "caution": "The crystal's structure or ground state is in some doubt; see the notes after the results.", "structure": {"cell": {"a": 6.237, "b": 14.422, "c": 6.19}, "sites": [["K", "8j", 0.2279, 0.1739, 0], ["Li", "4a", 0, 0, 0.25], ["Mn", "4b", 0.5, 0, 0.25], ["P", "8j", 0.2244, 0.4148, 0]], "relaxed_in": "r²SCAN", "starting_structure": "a calculated one, made by putting other elements into a structure from the Materials Project or the Crystallography Open Database and relaxing it with the learned potential PET-OMat"}, "values": {"plasma_frequency_eV": 1.51, "rms_fermi_velocity_1e5_m_per_s": 2.76, "resistivity_times_mean_free_path_1e-16_ohm_m2": 65.4, "lowest_plasma_frequency_eV": 0.6, "highest_plasma_frequency_eV": 2.15, "resistivity_times_mean_free_path_along_best_axis_1e-16_ohm_m2": 33.1, "resistivity_times_mean_free_path_along_worst_axis_1e-16_ohm_m2": 346, "spin_polarisation_of_current_percent": 100}, "ground_state": {"method": "r²SCAN", "program": "dft", "energy_above_hull_meV_per_atom": 24, "magnetic_order": "ferromagnetic", "kind_of_order_is_decided_in_this_method": false}, "notes_on_the_results": {"notes": ["The plasma frequency is 2.15 eV along c, 1.39 along a and 0.60 along b, with a root mean square of 1.51.", "The resistivity times λ is 33.1 × 10⁻¹⁶ Ω m² along c, 78.5 along a and 346 along b, with a harmonic mean of 65.4.", "The mean plasma frequency is 1.51 eV for the majority spin and 0.00 eV for the minority spin, which add in squares. In these sums the two spins have 0.27 and 0.00 states per eV and atom. With one relaxation time, the current's spin polarisation is 100%, in favour of the majority spin.", "The remaining notes are on the crystal's structure and ground state.", "The magnetic order is undecided, since the lowest states are too close to rank with confidence."]}, "run_times": {"this_property": ["r²SCAN single point with band energies, 12 runs (12 atoms, 384 k-points, spin-polarised): from 36 s (bands at 54 k-points) to 1.7 min (bands at 490 k-points) on 16 vCPUs (Intel Xeon), summing to 13 min.", "BoltzTraP2, band interpolation and Boltzmann transport, 5 runs (12 atoms): from 2 s (6 bands, 152 irreducible k-points) to 33 s (6 bands, 2,293 irreducible k-points) on 4 vCPUs (AMD EPYC), summing to 48 s.", "Together these used 3.4 vCPU-hours."]}}